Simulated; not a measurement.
{"formula": "KHClF", "space_group": "Ima2", "property": "spin–orbit splittings at the band edges", "method": {"name": "r²SCAN with spin–orbit coupling", "program": "dft", "known_error": "In our tests on 11 semiconductors with no atom heavier than tellurium, r²SCAN's split-off energies were typically 5% under the measured ones (in Carrier and Wei, arXiv:cond-mat/0403409), while its gaps are usually too narrow, and its spin splittings have had only one test against measurement (Sakano et al., arXiv:1205.3005)."}, "notes": ["The bands, and so the gap, were made self-consistent with spin–orbit coupling, with no atom moved.", "Coordinates of k are in the reciprocal axes of the conventional cell.", "The remaining notes are on the crystal's structure and ground state.", "The gap of a halide in r²SCAN is typically 25 to 35% too narrow, by our tests."], "values": {"r²SCAN_gap_without_the_coupling_eV": 5.8, "r²SCAN_gap_with_the_coupling_eV": 5.79, "valence_top_at": "near k = (0.83, 0, 0)", "conduction_bottom_at": "Γ", "valence_spin_splitting_meV": 1, "valence_spin_splitting_coefficient_α_eV_Å": "under 0.05", "conduction_spin_splitting_meV": 0, "conduction_spin_splitting_coefficient_α_eV_Å": "under 0.05"}, "structure": {"cell": {"a": 7.486, "b": 6.419, "c": 6.455}, "sites": [["K", "4a", 0, 0, 0], ["H", "4b", 0.25, 0.0473, 0.4224], ["Cl", "4b", 0.25, 0.633, 0.1349], ["F", "4b", 0.25, 0.1512, 0.3077]], "relaxed_in": "r²SCAN", "starting_structure": "a calculated one, made by putting other elements into a structure from the Materials Project or the Crystallography Open Database and relaxing it with the learned potential PET-OMat"}, "ground_state": {"method": "r²SCAN", "program": "dft", "energy_above_hull_meV_per_atom": 22, "magnetic_order": "none"}, "notes_on_the_results": {"notes": ["Without the coupling, neither edge is a threefold level that lies clear of the other bands, so no split-off energy is given.", "Spins at the valence edge: the band's two branches lie 1.0 meV apart. The edge lies 0.140 Å⁻¹ from the zone-boundary point k = (1, 0, 0), where time reversal makes them meet, and under 1 meV higher than the band there. Near that point they have no splitting that is linear in k, or one with a coefficient under 0.05 eV Å. The fit gives about 0.014, which is too small to be resolved here.", "Spins at the conduction edge: the band's two branches lie within 1 meV of each other. Near Γ they have no splitting that is linear in k, or one with a coefficient under 0.05 eV Å."]}, "run_times": {"this_property": ["r²SCAN+SOC single point with band energies (8 atoms, 4×4×4 k-mesh, with a search for the band edges over many further k-points): 12 s on 16 vCPUs (Intel Xeon)."]}}